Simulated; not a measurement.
{"formula": "CdZnSe2", "space_group": "P-4m2", "property": "point defect", "of": {"defect": "interstitial Cd"}, "method": {"name": "HSE06 supercell at one k-point, with the atoms held where r²SCAN+rVV10 left them after a search in PBEsol, and corrected for its size", "program": "VASP 6.6.1, with our DFT code for the band gap and the permittivities, and pydefect 0.10.1 for the correction", "known_error": "This sort of defect wasn't checked systematically, but donors' levels deeper than 0.1 eV were 0.3 eV from measured ones on average, and anion vacancies' 0.5 eV."}, "notes": ["Charges from +2 to 0 were calculated, in a supercell of 48 atoms whose images lie 11.0 Å apart. There, at one mean-value k-point, away from Γ, VASP relaxed seven defect structures with PBEsol, and then, with r²SCAN+rVV10, the best at each charge that the defect held. A relaxation stops, often at its first step in the second functional, once it is predicted to gain under 4 meV more in the first or 8 meV in the second, and that gain is counted. One that runs out of steps may have up to 50 meV left. The size correction (after Kumagai and Oba) uses a static permittivity of 9.6 to 9.8 by axis.", "Only its likeliest places were calculated, so a lower one may have been missed. Only the nearest neighbours are listed, so longer bonds may be left out.", "A shallow level's depth isn't the hybrid's own, since the model takes its mass and permittivity from the study in r²SCAN.", "The remaining notes are on the crystal's structure and ground state.", "The gap in r²SCAN+rVV10 is typically 20 to 30% too narrow, by our tests."], "caution": "Some of these results are doubtful; see the notes after them.", "values": {"host_band_gap_eV": 1.84, "stable_charges": [2, 1, 0], "further_charges_may_be_stable": true, "transition_levels": [{"charges": "+2/+1", "above_valence_band_eV": 1.77, "below_conduction_band_eV": 0.07, "kind": "shallow donor"}, {"charges": "+1/0", "above_valence_band_eV": 1.82, "below_conduction_band_eV": 0.02, "kind": "shallow donor"}]}, "structure": {"cell": {"a": 4.125, "c": 5.939}, "sites": [["Cd", "1a", 0, 0, 0], ["Zn", "1c", 0.5, 0.5, 0.5], ["Se", "2g", 0, 0.5, 0.2739]], "relaxed_in": "r²SCAN+rVV10", "starting_structure": "a calculated one from the Materials Project"}, "ground_state": {"method": "r²SCAN+rVV10", "program": "our DFT code", "energy_above_hull_meV_per_atom": 14, "magnetic_order": "none"}, "notes_on_the_results": {"notes": ["VASP then ran HSE06 on three of the defect's structures and on the perfect cell, with the atoms held. Those are the states that were stable in r²SCAN or might become so, and the hybrid hasn't tested any other charge. The valence-band top is the perfect cell's highest level, moved by r²SCAN's step from its k-point to the true top, and the gap of 1.8 eV is HSE06's by our DFT code.", "As the Fermi level rises through the gap, the defect's charge goes from +2 to +1, then 0. (+2/+1) is shallow: no deeper state of its electron was found, and a hydrogen-like model with a calculated band mass of 0.12 free-electron masses binds it by roughly 0.07 eV. (+1/0) is shallow: no deeper state of its electron was found, and a hydrogen-like model with a calculated band mass of 0.12 free-electron masses binds it by roughly 0.018 eV. No negative state was found to be stable in the gap.", "Counting from the valence-band top, the study from r²SCAN+rVV10's energies, in the same gap, has (+2/+1) at 1.57 eV; (+1/0) at 1.71 eV.", "At a charge of +2, it has 4 Se at 2.60 Å, 4 Zn at 3.03 to 3.07 Å and 2 Cd at 3.10 to 3.13 Å.", "No run was made at a negative charge, since the search stops where PBEsol shows no level of the defect's own for more electrons, so such a state isn't ruled out.", "The remaining notes are on the crystal's structure and ground state.", "Another structure of this formula, one built by analogy in space group I-42d, lies 10 meV per atom below the crystal."]}, "run_times": {"this_property": ["Our DFT code, r²SCAN single point, 2 runs (4 atoms): 8 s (96 k-points) and 8 s (392 k-points) on 4 vCPUs (AMD EPYC).", "Our DFT code, r²SCAN single point with band energies, 3 runs (4 atoms): from 6 s (96 k-points, bands at 3 k-points) to 13 s (245 k-points, bands at 4 k-points) on 4 vCPUs, summing to 28 s.", "Our DFT code, HSE06 single point (4 atoms, 245 k-points): 20 s on 16 vCPUs (AMD EPYC).", "Our DFT code, r²SCAN DFPT Γ-point phonons, permittivity and Born charges with their ground state (4 atoms, 216 k-points, 1,000-point k-mesh for the density and further k-points of its own for the field's response): 3.3 min on 4 vCPUs (Intel Xeon).", "pydefect, finite-size charge corrections, 9 runs: 2 to 3 s each on 4 vCPUs (AMD EPYC), summing to 21 s.", "Its runs, timed or not, include those on the perfect crystal, and the semilocal search for the defect's structures."]}}